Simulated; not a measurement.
{"formula": "MgGe2Br6", "space_group": "C2/m", "property": "refractive index and optical absorption", "method": {"name": "r²SCAN+rVV10 by independent particles, moved to HSE06's gap, without excitons, local fields, phonons or spin–orbit coupling", "program": "dft", "known_error": "In our tests on 54 crystals with direct gaps over 1.2 eV, it missed the refractive index measured below the gap by 3% on average, while Abbe numbers were about a quarter too high, and absorption near the edge was often only half the measured."}, "notes": ["Local fields would lower the index and the absorption most for light polarised perpendicular to its layers. In our tests on four layered semiconductors, that index less the one within the layers was 0.2 to 0.6 too high, so a large birefringence may be half the real one, and a small one many times too small or of the wrong sign.", "The onsets share the error of HSE06's gap. In our tests on 31 oxides and halides of Zn, Cd, Ga, In, Ge, Sn or Sb, HSE06's gap was nearly always narrower than the measured one, by 0.55 eV on average.", "If this is a halide perovskite, its gap with the coupling is far too narrow: in our tests by 0.5 eV with germanium, and in static cubic cells by 1.1 to 2.1 with tin and 1.5 with lead.", "Coordinates of k are in the reciprocal axes of the conventional cell.", "The remaining notes are on the crystal's structure and ground state.", "The gap of a halide in r²SCAN+rVV10 is typically 25 to 35% too narrow, by our tests."], "values": {"refractive_index_at_long_wavelengths": 2.24, "electronic_permittivity": 5.02, "refractive_index_at_589_nm": 2.36, "refractive_index_at_589_nm_by_polarisation": {"at 32° from a": 2.29, "along b": 2.39, "at 44° from c": 2.4}, "birefringence_at_long_wavelengths": 0.09, "birefringence_at_589_nm": 0.106, "abbe_number": 14, "onset_of_direct_absorption_at_1_per_μm_eV": 3.49, "onset_above_band_gap_eV": 0.2, "onset_of_direct_absorption_at_10_per_μm_eV": 4.02, "direct_absorption_at_589_nm_per_μm": 0, "efficiency_of_an_ideal_solar_cell_0.5_μm_thick_by_direct_absorption_percent": 1.2}, "structure": {"cell": {"a": 16.998, "b": 3.933, "c": 7.829, "beta": 101.75}, "sites": [["Mg", "2a", 0, 0, 0], ["Ge", "4i", 0.3347, 0, 0.6704], ["Br", "4i", 0.1594, 0, 0.0684], ["Br", "4i", 0.1603, 0, 0.5779], ["Br", "4i", 0.4991, 0, 0.7623]], "relaxed_in": "r²SCAN+rVV10", "starting_structure": "a calculated one from the Alexandria database"}, "ground_state": {"method": "r²SCAN+rVV10", "program": "dft", "energy_above_hull_meV_per_atom": 14, "magnetic_order": "none"}, "notes_on_the_results": {"notes": ["Every transition is moved up by 0.52 eV, which makes the least direct gap 3.46 eV, as in HSE06. The band gap in HSE06 is 3.29 eV, and without phonons nothing is absorbed between the two.", "The transition across r²SCAN+rVV10's least direct gap, at a point near k = (1, 0, −0.43), is weak: its Kane energy 2|p|²/m is 0.72 eV, as a mean over polarisations. The first transition at that point whose mean Kane energy is 1 eV or more lies 1.01 eV higher.", "Some polarisation reaches 1 per μm at 3.46 eV, and at 3.83 eV all of them do, a spread of 0.37 eV. The first polarisation lies at 27° from c and the last along b, 90° apart.", "Up to 10 eV, the mean ε₂, smoothed by 0.1 eV, has peaks of 9.3 at 5.6 eV and 3.1 at 8.5 eV."]}, "run_times": {"this_property": ["HSE06 single point with band energies (9 atoms, 36 k-points, bands at 6 k-points): 11 s on 16 vCPUs (AMD EPYC).", "r²SCAN+rVV10 single point with independent-particle optics (9 atoms, 80 k-points, 86 bands, k·p interpolation between the k-points): 60 s on 4 vCPUs (Intel Xeon).", "r²SCAN+rVV10 single point with independent-particle optics (9 atoms, 80 k-points, 1 k-point for the optics, 20 empty bands): 13 s on 4 vCPUs (AMD EPYC).", "Together these used 7.8 vCPU-minutes."]}}